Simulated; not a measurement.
{"material": "ZrO2 with Y on 6.25% of the cation sites, compensating vacancies on 1.56% of the O sites and uncompensated vacancies on 3.12% of the O sites, stress-free", "wanted": "its permittivity, stiffness and piezoelectric constants", "series": ["ZrO2 with 2 Y on cation sites, 1 anion vacancy and n uncompensated anion vacancies, in a cell of 32 formula units, stress-free: the number n changes", "Fluorite oxides with 2 Y on cation sites, 1 anion vacancy and 2 uncompensated anion vacancies, in a cell of 32 formula units, stress-free: the host changes", "ZrO2 with 2 X on cation sites, 1 anion vacancy and 2 uncompensated anion vacancies, in a cell of 32 formula units, stress-free: the element X changes"], "method": "Plane-wave PAW DFT in our DFT code, at 0 K, in a neutral periodic cell of 32 formula units, Zr30Y2O61, with a smooth cutoff centred at 570 eV (510 in HSE06). Structures were searched with the learned potential PET-MAD, and relaxed on the forces of r²SCAN+rVV10. The cations are in one fixed quasi-random arrangement. Vacancies and guest anions are on the lowest sites that a search of each stress-free phase found. The search for the tetragonal phase leans against forms in which Hf and Zr lose their eighth bond, so such a form can lie lower. The cell's edges are relaxed and its angles held, but for the monoclinic one. Values in r²SCAN, PBEsol, LDA and HSE06 are each relaxed again in that functional, on its own lattice. Gaps are between the last filled and the first empty level on four k-points that include Γ, after a search for lower electronic states. Optical permittivities and Born charges are by perturbation theory, on k-points that our DFT code refines. The ions' harmonic response, the stiffness and the Berry phases are by finite differences on the k-point (¼, ¼, ¼), and in HSE06 on those four points.", "definitions": "Permittivities are relative and at fixed strain, stiffnesses are at fixed field, and piezoelectric constants are the proper ones. All are those of one domain, with no part from moving walls, hopping defects or a change of phase. Axes 1, 2 and 3 are x, y and z, which lie along or near each cell's a, b and c. In the polar phase a is the long axis, and c points along the polarisation as counted from the fluorite structure. The tetragonal phase has a cell like the fluorite's, and its fourfold axis is that of its largest shift, which is usually a. d33f is along c, with the plane across it clamped. A mean is a third of the trace. The effective polar frequency is that at which one vibration with all the Born charges' strength would give the ions' part of the permittivity. The shifts are means along axis 3, for a field or a strain along it, and linearity is tested only there. Coordinations are Hoppe's effective ones.", "known_errors": ["Mean errors of r²SCAN+rVV10 against measurements at room temperature, with marks that were set beforehand: monoclinic and polar fluorites' static permittivity, 17% on 4 values (mark 25%); bulk yttria-stabilised zirconia's static permittivity, 21% on 4 values (mark 20%) and 44% on 1 change with doping, which misses; doped tetragonal and cubic films' static permittivity, 41% on 6 values (mark 25%), which misses; yttria-stabilised zirconia's optical permittivity, 9% on 1 value (mark 10%).", "For HfO2 and its alloys alone, the sizes were off by these amounts: static permittivity −31 to +145% (8 values).", "For ZrO2 and its alloys alone, the sizes were off by these amounts: static permittivity −11 to +27% (6 values); optical permittivity +9% (1 value).", "Laboratories differ by up to about half on these permittivities. Stiffnesses, piezoelectric constants, strained films and uncompensated vacancies weren't checked against measurements.", "Against denser k-meshes, in one or two doped cells, the semilocal permittivities, stiffnesses and e33 moved by 0.2% at most, and the shears' e by under 2%, but the one k-point splits tetragonal HfO2's two equal principal values by up to 6%.", "In 16 polar cells VASP, along our DFT code's patterns of shifts, differed on average by 2.9% in the ions' part of ε33, 3.7% in e33 and 0.6% in C33.", "In 3 doped hafnias, the standard deviation between two or three quasi-random arrangements was 0 to 2% in the monoclinic phase's mean static permittivity, 1 to 5% in the polar one's, 18 to 39% in the tetragonal one's and 7 to 43% in e33.", "In 5 doped zirconias, the standard deviation between two or three quasi-random arrangements was 0 to 1% in the monoclinic phase's mean static permittivity, 1 to 10% in the polar one's, 2 to 7% in the tetragonal one's and 3 to 32% in e33."], "phases": {"polar orthorhombic (Pca2₁)": {"mean_static_permittivity": {"r²SCAN+rVV10": 25.7, "r²SCAN": 26.5, "PBEsol": 27.1, "LDA": 25.4, "HSE06": 25.4}, "static_permittivity_11_22_33": {"r²SCAN+rVV10": [21.8, 26.7, 28.5], "r²SCAN": [22.2, 27.7, 29.5], "PBEsol": [23.2, 28.7, 29.4], "LDA": [21.9, 26.8, 27.5], "HSE06": [21.3, 26.5, 28.4]}, "mean_optical_permittivity": {"r²SCAN+rVV10": 5.39, "r²SCAN": 5.36, "PBEsol": 5.94, "LDA": 5.96, "HSE06": 4.95}, "e33_C_per_m2": {"r²SCAN+rVV10": -1.7, "r²SCAN": -1.5, "PBEsol": -1.59, "LDA": -1.83, "HSE06": -1.37}, "e31_C_per_m2": {"r²SCAN+rVV10": -1.02, "r²SCAN": -1.22, "PBEsol": -0.88, "LDA": -0.62, "HSE06": -1.29}, "e32_C_per_m2": {"r²SCAN+rVV10": -1.56, "r²SCAN": -1.52, "PBEsol": -1.43, "LDA": -1.44, "HSE06": -1.43}, "e15_C_per_m2": {"r²SCAN+rVV10": -0.12, "r²SCAN": -0.16, "PBEsol": -0.11, "LDA": -0.05, "HSE06": -0.18}, "e24_C_per_m2": {"r²SCAN+rVV10": 0.71, "r²SCAN": 0.72, "PBEsol": 0.76, "LDA": 0.77, "HSE06": 0.64}, "d33_pm_per_V": {"r²SCAN+rVV10": -3.8, "r²SCAN": -2.9, "PBEsol": -3.7, "LDA": -4.8, "HSE06": -2.3}, "d31_pm_per_V": {"r²SCAN+rVV10": -0.6, "r²SCAN": -1.7, "PBEsol": -0.2, "LDA": 1.3, "HSE06": -2.3}, "d32_pm_per_V": {"r²SCAN+rVV10": -2.9, "r²SCAN": -2.7, "PBEsol": -2.8, "LDA": -2.9, "HSE06": -2.3}, "d15_pm_per_V": {"r²SCAN+rVV10": -1.5, "r²SCAN": -2.1, "PBEsol": -1.4, "LDA": -0.5, "HSE06": -2.4}, "d24_pm_per_V": {"r²SCAN+rVV10": 8.9, "r²SCAN": 9.2, "PBEsol": 10.3, "LDA": 9.7, "HSE06": 7.8}, "d33f_pm_per_V": {"r²SCAN+rVV10": -4.96, "r²SCAN": -4.29, "PBEsol": -4.8, "LDA": -5.43, "HSE06": -3.76}, "C11_C22_C33_GPa": {"r²SCAN+rVV10": [348, 358, 347], "r²SCAN": [331, 358, 352], "PBEsol": [338, 346, 336], "LDA": [370, 363, 344], "HSE06": [329, 373, 369]}, "C23_C13_C12_GPa": {"r²SCAN+rVV10": [119, 113, 140], "r²SCAN": [120, 105, 130], "PBEsol": [119, 113, 139], "LDA": [126, 130, 158], "HSE06": [124, 102, 128]}, "C44_C55_C66_GPa": {"r²SCAN+rVV10": [80, 78, 107], "r²SCAN": [78, 73, 103], "PBEsol": [75, 75, 102], "LDA": [79, 82, 111], "HSE06": [82, 72, 104]}, "Hill_bulk_and_shear_moduli_GPa": {"r²SCAN+rVV10": [199, 97], "r²SCAN": [194, 95], "PBEsol": [195, 92], "LDA": [211, 97], "HSE06": [197, 97]}, "gap_eV": {"r²SCAN+rVV10": 1.16, "r²SCAN": 1.2, "PBEsol": 0.93, "LDA": 0.84, "HSE06": 1.83}, "lattice_constants_A": {"r²SCAN+rVV10": [5.268, 5.071, 5.1], "r²SCAN": [5.283, 5.083, 5.114], "PBEsol": [5.252, 5.059, 5.086], "LDA": [5.208, 5.024, 5.046], "HSE06": [5.265, 5.068, 5.1]}, "what_explains_them_in_r²SCAN+rVV10": {"volume_per_cation_site_A3": 34.06, "density_g_per_cm3": 5.928, "by_element": {"Y": {"coordination": 6.2, "bond_A": 2.278, "bader_charge_e": 2.18, "mean_born_charge_e": 3.86, "shift_against_O_pm_per_MV_per_cm": 1.12, "shift_against_O_pm_per_percent_of_strain": -1.68}, "Zr": {"coordination": 6.4, "bond_A": 2.142, "bader_charge_e": 2.61, "mean_born_charge_e": 5.26, "shift_against_O_pm_per_MV_per_cm": 1.0, "shift_against_O_pm_per_percent_of_strain": -1.25}, "O": {"coordination": 3.4, "bond_A": 2.147, "bader_charge_e": -1.35, "mean_born_charge_e": -2.71}}, "largest_shear_stress_that_the_held_shape_leaves_GPa": 0.7, "anions'_mean_polar_shift_A": 0.267, "vacancies'_and_guest_anions'_sites": [{"what": "anion vacancy", "bonded_sites": ["Y", "Zr", "Zr"], "nearest_dopant_A": 2.0, "nearest_vacancy_A": 3.4}, {"what": "anion vacancy", "bonded_sites": ["Y", "Zr", "Zr", "Zr"], "nearest_dopant_A": 2.2, "nearest_vacancy_A": 3.4}, {"what": "anion vacancy", "bonded_sites": ["Zr", "Zr", "Zr", "Zr"], "nearest_dopant_A": 5.6, "nearest_vacancy_A": 4.2}], "effective_polar_frequency_per_cm": 300, "ions'_part_of_the_permittivity_33": {"linear": 23.2, "between fields of ±1 MV/cm": 23.3}, "with_the_ions_clamped": {"e33_C_per_m2": 0.6, "C33_GPa": 404}, "ions'_part_of_e33_C_per_m2": {"linear": -2.3, "between strains of ±0.5%": -2.3}}}, "tetragonal (P4₂/nmc)": {"mean_static_permittivity": {"r²SCAN+rVV10": 39.7, "r²SCAN": 43.3, "PBEsol": 42.5, "LDA": 36.5, "HSE06": 41.1}, "static_permittivity's_principal_values": {"r²SCAN+rVV10": [22.0, 44.5, 52.8], "r²SCAN": [21.9, 50.1, 57.9], "PBEsol": [23.9, 46.5, 57.3], "LDA": [24.4, 38.1, 47.1], "HSE06": [22.0, 46.9, 54.4]}, "mean_optical_permittivity": {"r²SCAN+rVV10": 5.46, "r²SCAN": 5.42, "PBEsol": 6.05, "LDA": 6.13, "HSE06": 5.02}, "Hill_bulk_and_shear_moduli_GPa": {"r²SCAN+rVV10": [192, 71]}, "gap_eV": {"r²SCAN+rVV10": 1.34, "r²SCAN": 1.37, "PBEsol": 1.03, "LDA": 0.96, "HSE06": 2.02}, "lattice_constants_A": {"r²SCAN+rVV10": [5.17, 5.091, 5.102], "r²SCAN": [5.192, 5.102, 5.113], "PBEsol": [5.147, 5.078, 5.089], "LDA": [5.089, 5.04, 5.051], "HSE06": [5.169, 5.085, 5.095]}, "share_of_Hf_and_Zr_with_eight_bonds_of_those_that_vacancies_allow": {"r²SCAN+rVV10": 1.0, "r²SCAN": 1.0, "PBEsol": 1.0, "LDA": 1.0, "HSE06": 1.0}, "what_explains_them_in_r²SCAN+rVV10": {"volume_per_cation_site_A3": 33.57, "density_g_per_cm3": 6.015, "by_element": {"Y": {"coordination": 7.8, "bond_A": 2.318, "bader_charge_e": 2.26, "mean_born_charge_e": 4.02, "shift_against_O_pm_per_MV_per_cm": 1.33}, "Zr": {"coordination": 6.6, "bond_A": 2.156, "bader_charge_e": 2.62, "mean_born_charge_e": 5.31, "shift_against_O_pm_per_MV_per_cm": 1.54}, "O": {"coordination": 3.5, "bond_A": 2.165, "bader_charge_e": -1.36, "mean_born_charge_e": -2.74}}, "largest_shear_stress_that_the_held_shape_leaves_GPa": 0.6, "anions'_mean_tetragonal_shift_along_a_b_c_A": [0.22, 0.0, 0.07], "vacancies'_and_guest_anions'_sites": [{"what": "anion vacancy", "bonded_sites": ["Zr", "Zr", "Zr", "Zr"], "nearest_dopant_A": 4.2, "nearest_vacancy_A": 3.6}, {"what": "anion vacancy", "bonded_sites": ["Zr", "Zr", "Zr", "Zr"], "nearest_dopant_A": 4.0, "nearest_vacancy_A": 3.6}, {"what": "anion vacancy", "bonded_sites": ["Zr", "Zr", "Zr", "Zr"], "nearest_dopant_A": 4.0, "nearest_vacancy_A": 4.4}], "effective_polar_frequency_per_cm": 232, "ions'_part_of_the_permittivity_33": {"linear": 38.9, "between fields of ±1 MV/cm": 39.0}}}, "monoclinic (P2₁/c)": {"mean_static_permittivity": {"r²SCAN+rVV10": 19.5, "r²SCAN": 19.8, "PBEsol": 20.5, "LDA": 19.6, "HSE06": 18.9}, "static_permittivity's_principal_values": {"r²SCAN+rVV10": [16.3, 20.2, 22.0], "r²SCAN": [16.8, 20.3, 22.4], "PBEsol": [17.2, 21.1, 23.3], "LDA": [16.3, 20.2, 22.3], "HSE06": [16.4, 19.3, 21.2]}, "mean_optical_permittivity": {"r²SCAN+rVV10": 5.21, "r²SCAN": 5.16, "PBEsol": 5.72, "LDA": 5.79, "HSE06": 4.76}, "Hill_bulk_and_shear_moduli_GPa": {"r²SCAN+rVV10": [163, 80]}, "gap_eV": {"r²SCAN+rVV10": 1.49, "r²SCAN": 1.52, "PBEsol": 1.2, "LDA": 1.12, "HSE06": 2.15}, "lattice_constants_A": {"r²SCAN+rVV10": [5.31, 5.165, 5.224], "r²SCAN": [5.348, 5.187, 5.217], "PBEsol": [5.308, 5.16, 5.207], "LDA": [5.251, 5.117, 5.179], "HSE06": [5.336, 5.18, 5.194]}, "what_explains_them_in_r²SCAN+rVV10": {"angles_deg": [90.0, 90.0, 99.0], "volume_per_cation_site_A3": 35.37, "density_g_per_cm3": 5.707, "by_element": {"Y": {"coordination": 6.8, "bond_A": 2.269, "bader_charge_e": 2.24, "mean_born_charge_e": 3.91, "shift_against_O_pm_per_MV_per_cm": 0.54}, "Zr": {"coordination": 6.3, "bond_A": 2.135, "bader_charge_e": 2.59, "mean_born_charge_e": 5.16, "shift_against_O_pm_per_MV_per_cm": 0.57}, "O": {"coordination": 3.4, "bond_A": 2.142, "bader_charge_e": -1.35, "mean_born_charge_e": -2.67}}, "largest_shear_stress_that_the_held_shape_leaves_GPa": 0.3, "vacancies'_and_guest_anions'_sites": [{"what": "anion vacancy", "bonded_sites": ["Zr", "Zr", "Zr"], "nearest_dopant_A": 3.6, "nearest_vacancy_A": 4.2}, {"what": "anion vacancy", "bonded_sites": ["Zr", "Zr", "Zr", "Zr"], "nearest_dopant_A": 4.6, "nearest_vacancy_A": 4.3}, {"what": "anion vacancy", "bonded_sites": ["Zr", "Zr", "Zr", "Zr"], "nearest_dopant_A": 3.9, "nearest_vacancy_A": 4.2}], "effective_polar_frequency_per_cm": 350, "ions'_part_of_the_permittivity_33": {"linear": 14.9, "between fields of ±1 MV/cm": 14.9}}}}, "changes": {"from": "ZrO2 with Y on 6.25% of the cation sites and compensating vacancies on 1.56% of the O sites, stress-free", "the polar phase's mean static permittivity": {"r²SCAN+rVV10": 0.4, "r²SCAN": 0.5, "PBEsol": 0.6, "LDA": 0.4, "HSE06": 0.4, "methods_agree_on_the_sign": "yes"}, "the polar phase's e33, in C/m²": {"r²SCAN+rVV10": -0.18, "r²SCAN": -0.19, "PBEsol": -0.2, "LDA": -0.2, "HSE06": -0.17, "methods_agree_on_the_sign": "yes"}, "the polar phase's d33 with its plane clamped, in pm/V": {"r²SCAN+rVV10": -0.84, "r²SCAN": -0.77, "PBEsol": -0.9, "LDA": -1.03, "HSE06": -0.67, "methods_agree_on_the_sign": "yes"}, "the tetragonal phase's mean static permittivity": {"r²SCAN+rVV10": -1.2, "r²SCAN": -3.3, "PBEsol": -0.8, "LDA": 0.8, "HSE06": -2.3, "methods_agree_on_the_sign": "no"}, "the monoclinic phase's mean static permittivity": {"r²SCAN+rVV10": 0.2, "r²SCAN": 0.1, "PBEsol": 0.3, "LDA": 0.6, "HSE06": -0.1, "methods_agree_on_the_sign": "too close to tell"}}, "r²SCAN+rVV10_structure_of_the_polar_phase": {"cell_A": [[10.536, 0.0, 0.0], [0.0, 10.142, 0.0], [0.0, 0.0, 10.199]], "fractional_positions": {"Y": "0.9874 0.9949 0.9968; 0.7593 0.4874 0.7336", "Zr": "0.9847 0.9905 0.5023; 0.0167 0.7536 0.7517; 0.0177 0.7585 0.2491; 0.9821 0.4917 0.9984; 0.9884 0.4903 0.4965; 0.0147 0.2588 0.7511; 0.0157 0.2598 0.2500; 0.7633 0.9858 0.7481; 0.7673 0.9951 0.2543; 0.7393 0.7673 0.0156; 0.7375 0.7589 0.4976; 0.7674 0.4912 0.2518; 0.7353 0.2586 0.0012; 0.7373 0.2547 0.5005; 0.4860 0.9923 0.9950; 0.4859 0.9953 0.5000; 0.4902 0.7606 0.7335; 0.5143 0.7593 0.2488; 0.4853 0.4902 0.0052; 0.4907 0.4920 0.5043; 0.5168 0.2556 0.7516; 0.5164 0.2581 0.2526; 0.2601 0.9936 0.7512; 0.2661 0.9925 0.2487; 0.2349 0.7561 0.0001; 0.2338 0.7597 0.4988; 0.2698 0.4905 0.7558; 0.2668 0.4907 0.2528; 0.2327 0.2607 0.0051; 0.2359 0.2560 0.4995", "O": "0.8571 0.8500 0.8730; 0.8836 0.8496 0.6254; 0.8683 0.8550 0.3773; 0.8787 0.8527 0.1321; 0.9229 0.5960 0.8238; 0.8275 0.5920 0.5505; 0.9380 0.5876 0.3122; 0.8127 0.5901 0.0669; 0.8703 0.3461 0.8758; 0.8859 0.3528 0.6194; 0.8671 0.3560 0.3725; 0.8841 0.3602 0.1252; 0.9283 0.0869 0.8006; 0.8095 0.0784 0.5640; 0.9343 0.0912 0.3239; 0.8124 0.0970 0.0793; 0.6122 0.8584 0.8715; 0.6212 0.8866 0.6223; 0.6159 0.8918 0.3742; 0.6333 0.9003 0.1252; 0.5982 0.6306 0.6138; 0.6816 0.6588 0.3247; 0.5726 0.6573 0.0745; 0.6136 0.3945 0.8714; 0.6189 0.3948 0.3821; 0.6344 0.3925 0.1278; 0.6774 0.1461 0.8291; 0.5665 0.1633 0.5709; 0.6801 0.1599 0.3194; 0.5612 0.1610 0.0689; 0.3591 0.8543 0.8654; 0.3663 0.8587 0.3785; 0.3881 0.8567 0.1210; 0.4374 0.5934 0.8360; 0.3428 0.6204 0.5959; 0.4344 0.5959 0.3316; 0.3210 0.5930 0.0797; 0.3659 0.3547 0.8770; 0.3930 0.3651 0.6275; 0.3687 0.3590 0.3796; 0.3826 0.3556 0.1289; 0.4337 0.0835 0.8162; 0.3179 0.0887 0.5719; 0.4322 0.0920 0.3191; 0.3168 0.0874 0.0662; 0.1180 0.8850 0.8691; 0.1381 0.8915 0.6223; 0.1157 0.8947 0.3745; 0.1408 0.8872 0.1278; 0.1812 0.6508 0.8265; 0.0758 0.6528 0.5753; 0.1839 0.6568 0.3258; 0.0655 0.6608 0.0687; 0.1169 0.3949 0.8756; 0.1419 0.3929 0.6253; 0.1193 0.3916 0.3751; 0.1346 0.4018 0.1267; 0.1786 0.1581 0.8269; 0.0679 0.1588 0.5692; 0.1854 0.1595 0.3218; 0.0711 0.1703 0.0780"}}, "run_times": ["one phase's search with PET-MAD, and its r²SCAN+rVV10 relaxations in our DFT code, 3 runs (95 atoms): 616 to 722 s each on 4 vCPUs (AMD EPYC).", "one phase's search with PET-MAD, and its r²SCAN+rVV10 relaxations in our DFT code, 3 runs (95 atoms): 904 to 1,061 s each on 8 vCPUs (AMD EPYC).", "r²SCAN+rVV10 single points in our DFT code with a vacancy on each distinct site, and relaxations with steps from PET-MAD, 6 runs (93 to 94 atoms): 1,576 to 2,028 s each on 8 vCPUs (AMD EPYC).", "r²SCAN+rVV10 relaxations and responses to fields and strains, for 3 phases, in our DFT code (93 atoms): 233 s on one H200.", "the phases relaxed again in r²SCAN, in our DFT code, with steps from PET-MAD (93 atoms): 358 s on 8 vCPUs (AMD EPYC).", "r²SCAN relaxations and responses to fields and strains, for 3 phases, in our DFT code (93 atoms): 105 s on one H200.", "the phases relaxed again in PBEsol, in our DFT code, with steps from PET-MAD (93 atoms): 306 s on 8 vCPUs (AMD EPYC).", "PBEsol relaxations and responses to fields and strains, for 3 phases, in our DFT code (93 atoms): 102 s on one H200.", "the phases relaxed again in LDA, in our DFT code, with steps from PET-MAD (93 atoms): 361 s on 8 vCPUs (AMD EPYC).", "LDA relaxations and responses to fields and strains, for 3 phases, in our DFT code (93 atoms): 76 s on one H200.", "HSE06 relaxations and responses to fields and strains, for 3 phases, in our DFT code (93 atoms): 413 s on one H200."]}